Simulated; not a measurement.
{"formula": "TlAuBr2Cl2", "space_group": "C2/c", "property": "electric field gradients and quadrupole couplings", "method": {"name": "r²SCAN+rVV10", "program": "dft", "known_error": "These runs use's own PAW data, which differ from the ground state's."}, "notes": ["The gradients are for atoms at rest. Vzz is the tensor's principal value of largest size. A coupling is the size of eQVzz/h, for the isotope's tabulated quadrupole moment Q (Stone, IAEA, INDC(NDS)-0833, 2021).", "Spin–orbit coupling is left out, which can move the gradients at and beside Tl and Au. In our tests it moved some heavy elements' by next to nothing, and Bi's in Bi₂Se₃ by over half.", "We haven't compared a gradient at Tl with measurement, so the known error doesn't cover it.", "The remaining notes are on the crystal's structure and ground state.", "In our tests on compounds of Rh, Ir, Pd, Pt or Au with oxygen or a halogen, the gap in r²SCAN+rVV10 was typically 30 to 50% narrower than HSE06's, which may itself be too wide."], "values": {"sites": {"Tl": {"Vzz_1e21_V_per_m2": 1.63, "asymmetry": 0.24}, "Au": {"Vzz_1e21_V_per_m2": -5.6, "asymmetry": 0.5, "Vzz_axis": "towards a neighbouring Cl", "isotope": "197Au", "quadrupole_coupling_size_MHz": 74.1, "highest_NQR_line_MHz": 38.6}, "Br": {"Vzz_1e21_V_per_m2": 57.0, "asymmetry": 0.06, "isotope": "79Br", "quadrupole_coupling_size_MHz": 425, "highest_NQR_line_MHz": 213}, "Cl": {"Vzz_1e21_V_per_m2": 26.7, "asymmetry": 0.11, "isotope": "35Cl", "quadrupole_coupling_size_MHz": 52.8, "highest_NQR_line_MHz": 26.5}}}, "structure": {"cell": {"a": 12.261, "b": 5.815, "c": 9.849, "beta": 102.13}, "sites": [["Tl", "4e", 0, 0.2214, 0.25], ["Au", "4c", 0.25, 0.25, 0], ["Br", "8f", 0.2309, 0.0746, 0.6531], ["Cl", "8f", 0.059, 0.2653, 0.931]], "relaxed_in": "r²SCAN+rVV10", "starting_structure": "a calculated one, made by putting other elements into a structure from the Materials Project or the Crystallography Open Database and relaxing it with the learned potential PET-OMat"}, "ground_state": {"method": "r²SCAN+rVV10", "program": "dft", "energy_above_hull_meV_per_atom": 0, "magnetic_order": "none"}, "notes_on_the_results": {"notes": ["By Löwdin's projections in the DFT code, Au's d orbitals hold 9.31 electrons, and dxy + dx²−y² − (dxz + dyz)/2 − dz² is +0.31, with z along the axis of Vzz. These counts move charge from anions to cations, so they compare only between sites with like neighbours, and to about 0.03 electron. A positive imbalance makes Vzz more positive, but uneven p orbitals, which aren't counted, often outweigh it.", "The gradient at Au is less sure than the known error says. Those of linear gold(I) were 11 to 38% too small, and those of square-planar gold(III) up to 1.9 mm/s off, most of all where the measured one is near zero."]}, "run_times": {"this_property": ["r²SCAN+rVV10 single point with electric field gradients (12 atoms, 120 k-points): 41 s on 4 vCPUs (Intel Xeon).", "r²SCAN+rVV10 single point (12 atoms, 120 k-points): 10 s on 16 vCPUs (AMD EPYC).", "Together these used 5.4 vCPU-minutes."]}}